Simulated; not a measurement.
{"formula": "Ba2AgAu2", "space_group": "Immm", "property": "orbital make-up of the electronic states", "method": {"name": "r²SCAN, with Löwdin's projections of the states", "program": "our DFT code", "known_error": "In our tests on 61 crystals, our DFT code and VASP agreed within 0.05 eV on a centre and 1 point on a share nine times in ten, but another choice of orbitals often changes a share by 10 to 60% of itself, and typically moves a centre by 0.1 eV, or by 0.3 for an early metal's d and 0.7 for a metal's p."}, "notes": ["Our DFT code projects the states on free atoms' orbitals, made orthogonal by Löwdin's method, and our own script averages over energy, so counts and shares are approximate.", "A shell's centre is the mean energy of the middle 80% of its filled states, over all its element's atoms, and its marks are the means around their 10% and 90% points. Its count includes its share of the bonds, so a formally empty shell has one too.", "Energies are from the Fermi level, and states are counted down to −12 eV, or −17 for Ba 5p. A shell may have gaps between its marks, so its centre is a mean and needn't be a level. Weight in a distant band can pull a mark far out, and the centre too.", "Densities of states are of both spins, and are converged to about 5%, except beside narrow peaks and in dips. Those at the Fermi level are averaged over about 0.1 eV, so beside a steep edge they take in its tail.", "The rest of the states lies in shells that aren't named, such as most elements' outer s, or in no orbital, as between the atoms. Most metals' empty p shells aren't projected on, so their neighbours' counts and shares take in part of that weight.", "The empty d shell of Ba is projected on for the shares, and not for the counts.", "The d shell of Ba is wide enough to take in part of the neighbours' states, so its weight at the Fermi level can be too high.", "These states are calculated without spin–orbit coupling, which would split Au 5d and Ba 5p."], "structure": {"cell": {"a": 4.583, "b": 6.978, "c": 9.339}, "sites": [["Ba", "4i", 0, 0, 0.2921], ["Ag", "2b", 0, 0.5, 0.5], ["Au", "4g", 0, 0.2765, 0]], "relaxed_in": "r²SCAN", "starting_structure": "a calculated one from the Open Quantum Materials Database"}, "values": {"filled_shells": {"Ba 5p": {"electrons_per_atom": 6.0, "centre_eV": -14.18, "lower_mark_eV": -14.4, "upper_mark_eV": -14.0}, "Ag 4d": {"electrons_per_atom": 9.9, "centre_eV": -4.64, "lower_mark_eV": -5.4, "upper_mark_eV": -3.8}, "Au 5d": {"electrons_per_atom": 9.8, "centre_eV": -4.5, "lower_mark_eV": -5.2, "upper_mark_eV": -3.8}}, "states_at_the_fermi_level_per_eV_per_atom": 0.53, "mean_states_per_eV_per_atom_in_ranges_from_the_fermi_level": {"−1.5 to 0 eV": 0.34, "−0.3 to 0 eV": 0.51, "0 to 0.3 eV": 0.44, "0 to 1.5 eV": 0.74}, "shares_at_the_fermi_level_percent": {"Ba 5d": 56, "Au 5d": 3, "Ag 4d": 1, "the rest": 39}, "states_at_the_fermi_level_per_eV_per_atom_of_its_element": {"Ba 5d": 0.75, "Ag 4d": 0.029, "Au 5d": 0.043}}, "ground_state": {"method": "r²SCAN", "program": "our DFT code", "energy_above_hull_meV_per_atom": 53, "magnetic_order": "none"}, "notes_on_the_results": {"notes": ["Within 1.5 eV of the Fermi level the density of states, per eV and atom and averaged over about 0.1 eV, is highest (0.98) at the upper end of that range. Within 1.5 eV of the Fermi level it is lowest (0.24) at −1.00 eV.", "The remaining notes are on the crystal's structure and ground state.", "Another structure of this formula, one from Alexandria in space group C2/m, lies 39 meV per atom below the crystal."]}, "run_times": {"this_property": ["Our DFT code, r²SCAN single point with density of states, 2 runs (5 atoms, 9×9×9 k-mesh, 17×17×17 k-mesh for the density of states): 27 to 30 s each on 16 vCPUs (AMD EPYC).", "Of these, the runs added for the analysis of the shells (methods run: r²SCAN) used 8.0 vCPU-minutes.", "Of these, the runs added for the analysis of the Fermi level (methods run: r²SCAN) used 7.2 vCPU-minutes.", "A calculation may also rest on runs that weren't added for it."]}}